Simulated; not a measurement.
{"formula": "Pt5TlSi", "space_group": "P4/mmm", "property": "plasma frequency and Fermi velocity", "method": {"name": "r²SCAN", "program": "The DFT code and BoltzTraP2 26.3.1", "known_error": "In our tests on 28 metals, its plasma frequencies missed the measured ones by 13% in the median and were mostly too high, most of all in the magnets Fe and FeSn, at 1.7 and 2.6 times the measured."}, "notes": ["BoltzTraP2 interpolated the bands from 1092 irreducible k-points. The sums over the Fermi surface are at 300 K, without spin–orbit coupling. The plasma frequency is Drude's, unscreened. All electrons are taken to have one mean free path λ, which isn't calculated. Correlations that make electrons heavier are left out."], "values": {"plasma_frequency_eV": 4.6, "rms_fermi_velocity_1e5_m_per_s": 5.49, "resistivity_times_mean_free_path_1e-16_ohm_m2": 14.2, "lowest_plasma_frequency_eV": 3.97, "highest_plasma_frequency_eV": 4.89, "resistivity_times_mean_free_path_along_best_axis_1e-16_ohm_m2": 13.0, "resistivity_times_mean_free_path_along_worst_axis_1e-16_ohm_m2": 17.5}, "structure": {"cell": {"a": 3.969, "c": 7.221}, "sites": [["Pt", "1a", 0, 0, 0], ["Pt", "4i", 0, 0.5, 0.3019], ["Tl", "1c", 0.5, 0.5, 0], ["Si", "1b", 0, 0, 0.5]], "relaxed_in": "r²SCAN", "starting_structure": "a calculated one from the Materials Project"}, "ground_state": {"method": "r²SCAN", "program": "dft", "energy_above_hull_meV_per_atom": 20, "magnetic_order": "none"}, "notes_on_the_results": {"notes": ["The plasma frequency is 4.89 eV in the ab plane and 3.97 along c, with a root mean square of 4.60. On their own k-mesh, these sums have 0.44 states per eV and atom at the Fermi level.", "The resistivity times λ is 13.0 × 10⁻¹⁶ Ω m² in the ab plane and 17.5 along c, with a harmonic mean of 14.2."]}, "run_times": {"this_property": ["r²SCAN single point with band energies, 2 runs (7 atoms, 384 k-points): 14 s (bands at 75 k-points) and 17 s (bands at 175 k-points) on 4 vCPUs (AMD EPYC).", "r²SCAN single point with band energies, 5 runs (7 atoms, 384 k-points): from 7 s (bands at 320 k-points) to 22 s (bands at 1,092 k-points) on 16 vCPUs (AMD EPYC), summing to 64 s.", "BoltzTraP2, band interpolation and Boltzmann transport, 4 runs (7 atoms): from 8 s (5 bands, 75 irreducible k-points) to 16 s (6 bands, 1,092 irreducible k-points) on 4 vCPUs (AMD EPYC), summing to 45 s.", "Together these used 22 vCPU-minutes."]}}